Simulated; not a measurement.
{"formula": "In5SnSb3Te", "space_group": "P1", "property": "second-order optical susceptibility", "method": {"name": "r²SCAN perturbation theory to third order, for the electrons at low frequency with the ions held, on the structure from r²SCAN+rVV10", "program": "The DFT code, with our own scripts for the figures over directions", "known_error": "The error of these figures isn't known, since our tests against measurement counted no such run."}, "notes": ["The response has local fields but no excitons, and keeps r²SCAN's own gap, which is about 0.1 eV on its k-mesh, though a mesh can miss the band edges.", "Where a cation has a lone pair, as Pb, Bi and Sn can, r²SCAN can greatly overstate the polar distortion, as it did in PbTiO₃ and Sn₂P₂S₆.", "The remaining notes are on the crystal's structure and ground state.", "Without spin–orbit coupling, a narrow gap in r²SCAN+rVV10 of a compound of Sb, Te, Hg or Tl can be too wide as well as too narrow."], "caution": "Some of these results are doubtful; see the notes after them.", "structure": {"cell": {"a": 6.549, "b": 8.034, "c": 8.017, "alpha": 80.25, "beta": 65.87, "gamma": 65.92}, "sites": [["In", "1a", 0, 0, 0], ["In", "1a", 0.1793, 0.4049, 0.201], ["In", "1a", 0.3926, 0.8074, 0.385], ["In", "1a", 0.602, 0.1951, 0.5753], ["In", "1a", 0.7985, 0.6151, 0.7836], ["Sn", "1a", 0.0499, 0.1037, 0.2897], ["Sb", "1a", 0.2497, 0.5044, 0.49], ["Sb", "1a", 0.4368, 0.9036, 0.6896], ["Sb", "1a", 0.8452, 0.704, 0.0877], ["Te", "1a", 0.642, 0.3071, 0.8876]], "relaxed_in": "r²SCAN+rVV10", "starting_structure": "a calculated one from the Materials Project"}, "values": {"powder_d_pm_per_V": null, "largest_d_with_pump_and_harmonic_polarised_alike_pm_per_V": null}, "ground_state": {"method": "r²SCAN+rVV10", "program": "dft", "energy_above_hull_meV_per_atom": 10, "magnetic_order": "none"}, "notes_on_the_results": {"notes": ["This run failed a check, so its figures are only in these notes, as calculated, and aren't given as values. In r²SCAN+rVV10 the gap is only 0.08 eV, under our limit of 0.3 eV, below which a response of third order may be far off. In r²SCAN+rVV10 the least direct gap is only 0.08 eV, under our limit of 0.7 eV, below which a response of third order depends strongly on the gap, and may not be converged.", "d = χ⁽²⁾/2 in pm/V, with x along a and y in the plane of a and b: d₁₂ = −1724, d₁₄ = +842, d₁₁ = −702, d₁₃ = +595, d₂₂ = +210, d₃₃ = +103, d₂₃ = −71.8, d₁₆ = −31.4, d₃₁ = −18.5, d₃₂ = −9.76, and symmetry gives the rest.", "Kurtz and Perry's root mean square over orientations, as for a powder, is 1404 pm/V. With the pump and its harmonic polarised alike, d reaches 2518 pm/V, at θ = 77° from z and φ = −52° from x.", "The electrons' refractive index at low frequency is 4.028 for light polarised at θ = 13° from z and φ = 168° from x; 4.072 at θ = 78° from z and φ = 5° from x; 4.169 at θ = 86° from z and φ = −86° from x (x lies along a, and z is normal to a and b). Miller's ratio, the powder's d over the cube of the mean susceptibility of 15.7, is 0.361 pm/V. The run bounds its own numerical error at 15.6 pm/V in an entry of d.", "Spin–orbit coupling, which this response leaves out, closes the crystal's calculated gap, and if it closes the real one these values don't hold."]}, "run_times": {"this_property": ["r²SCAN DFPT Raman tensors and χ⁽²⁾ with their ground state (10 atoms, 36 k-points, 288-point k-mesh for the density and further k-points of its own for the field's response): 3.6 h on 16 vCPUs (AMD EPYC)."]}}